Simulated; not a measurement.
{"material": "Zn0.67Mg0.33O with Ge on 2.08% of the cation sites and compensating vacancies on 2.08% of the cation sites, stress-free", "series": ["Zn0.67Mg0.33O with 1 X on cation sites and 1 cation vacancy, in a cell of 48 formula units, stress-free: the element X changes", "Zn0.67Mg0.33O with n Ge on cation sites and n cation vacancies, in a cell of 48 formula units, stress-free: the number n changes"], "method": "Plane-wave PAW DFT in our DFT code, with static nuclei, in a neutral periodic cell of 48 formula units, Zn30Mg16GeO48. Structures were searched with the learned potential PET-MAD, which also proposed the steps, and relaxed on r²SCAN+rVV10's forces at the k-point (¼, ¼, ¼). Values in r²SCAN, PBEsol and LDA are each relaxed again in that functional, on its own lattice, and HSE06's are single points on the r²SCAN+rVV10 structures. Energies, gaps and charges are taken on four k-points that include Γ, after a search for lower electronic states, which also tries spin in the main method, and in the others if the gap is narrow. A gap is between the last filled and the first empty level there, a defect's included. The smooth cutoff is centred at 570 eV, or 510 eV in HSE06. The cell's size and c/a are free, and it keeps its hexagonal or cubic shape. The cations are in one fixed quasi-random arrangement. Coordinations are Hoppe's effective ones, with their weighted bond lengths. PET-MAD tried each compensating vacancy or guest anion on each site in turn, separately in each stress-free phase. The layered structure is the wurtzite's own cell, relaxed with each column's mean buckling held at zero, so it needn't be a minimum. Rock salt and zinc blende have a quasi-random arrangement of their own. Two cells' levels are lined up by the mean electrostatic potential at their O atoms. There is no vibrational, surface or interface energy.", "known_errors": ["The checks against measurements give mean differences, for r²SCAN+rVV10 unless another method is named. Our marks were set beforehand. A value's is in brackets, and changes between compositions or stresses have to be within 50% of their size, with 80% going the right way.", "The lattice constant a, against AlScN and GaScN films: 0.8% off on 13 values (mark 1%); the changes are 31% off; 9 of 9 go the right way. This met our marks.", "The ratio c/a, against AlScN, AlBN, GaScN and ZnMgO films: 0.9% off on 20 values (mark 1.5%); the changes are 33% off; 12 of 12 go the right way. This met our marks.", "The HSE06 gap, against AlScN, AlBN, AlYN and ZnMgO films: 12% off on 13 values (mark 10%); the changes are 39% off; 7 of 8 go the right way. This missed our marks.", "The dopant's share past which rock salt is lower than wurtzite, against where it first appears in films: 33% off on 4 values (mark 25%). This missed our marks. It's 49% against 35 to 40% in AlScN, 37% against 58% in ZnMgO, and 19% against 30% in AlCrN.", "Other dopants weren't checked, nor the effects of vacancies or strain.", "VASP's r²SCAN+rVV10 differs by 1% on 7 energies (of 339 meV per formula unit on average).", "In undoped crystals, on 33 energies (of 350 meV per formula unit on average), the differences from the RPA are 3% for r²SCAN+rVV10, 5% for r²SCAN, 9% for PBEsol, 6% for LDA and 4% for HSE06.", "A doped cell's stress-free phases are searched twice, the second time harder. So a lower form may remain.", "Another quasi-random arrangement of the dopants changed 36 energies between phases by 5% on average, and 27 meV per formula unit at most."], "energy_over_the_wurtzite_phase_meV_per_formula_unit": {"layered hexagonal (held flat)": {"r²SCAN+rVV10": 22.1, "r²SCAN": 34.3, "PBEsol": 35.7, "LDA": 28.1, "HSE06": 48.3, "methods_agree_on_the_sign": "yes"}, "rock salt": {"r²SCAN+rVV10": -19.9, "r²SCAN": 29.3, "PBEsol": 36.0, "LDA": 10.3, "HSE06": 80.4, "methods_agree_on_the_sign": "no"}, "zinc blende": {"r²SCAN+rVV10": 31.1, "r²SCAN": 31.9, "PBEsol": 28.7, "LDA": 28.2, "HSE06": 37.2, "methods_agree_on_the_sign": "yes"}}, "lowest_of_these": {"r²SCAN+rVV10": "rock salt", "r²SCAN": "wurtzite", "PBEsol": "wurtzite", "LDA": "wurtzite", "HSE06": "wurtzite"}, "changes": {"from": "ZnO with Mg on 33.3% of the cation sites, stress-free", "the layered hexagonal (held flat) phase's energy over the wurtzite phase's, in meV per formula unit": {"r²SCAN+rVV10": -20.1, "r²SCAN": -19.4, "PBEsol": -19.6, "LDA": -21.8, "HSE06": -19.1, "methods_agree_on_the_sign": "yes"}, "the rock salt phase's energy over the wurtzite phase's, in meV per formula unit": {"r²SCAN+rVV10": -35.4, "r²SCAN": -35.7, "PBEsol": -36.9, "LDA": -40.5, "HSE06": -36.2, "methods_agree_on_the_sign": "yes"}, "the zinc blende phase's energy over the wurtzite phase's, in meV per formula unit": {"r²SCAN+rVV10": 2.7, "r²SCAN": 3.1, "PBEsol": 4.1, "LDA": 4.4, "HSE06": 3.6, "methods_agree_on_the_sign": "yes"}, "the wurtzite phase's gap, in eV": {"r²SCAN+rVV10": -0.37, "r²SCAN": -0.38, "PBEsol": -0.36, "LDA": -0.37, "HSE06": -0.45, "methods_agree_on_the_sign": "yes"}, "the wurtzite phase's last filled and first empty levels, in eV": {"HSE06": [0.48, 0.03]}}, "phases": {"wurtzite": {"search": "PET-MAD relaxed 91 starts, of which 90 kept this phase, and r²SCAN+rVV10 refined 6.", "r²SCAN+rVV10": {"a_A": 3.244, "c_A": 5.149, "c_over_a": 1.587, "mean_u": 0.3889, "least_and_most_buckling_of_a_column_A": [-0.09, 0.69], "volume_per_cation_site_A3": 23.47, "by_element": {"Zn": {"coordination": 4.0, "bond_A": 1.968, "bader_charge_e": 1.28}, "Mg": {"coordination": 4.0, "bond_A": 1.962, "bader_charge_e": 1.74}, "Ge": {"coordination": 4.0, "bond_A": 1.779, "bader_charge_e": 2.42}, "O": {"coordination": 3.9, "bond_A": 1.958, "bader_charge_e": -1.43}}}, "r²SCAN": {"a_A": 3.253, "c_A": 5.169}, "PBEsol": {"a_A": 3.251, "c_A": 5.173}, "LDA": {"a_A": 3.211, "c_A": 5.11}, "gap_eV": {"r²SCAN+rVV10": 1.66, "r²SCAN": 1.69, "PBEsol": 1.12, "LDA": 1.22, "HSE06": 2.89}, "lowest_sites_found": [{"what": "cation vacancy", "bonded_sites": ["O", "O", "O", "O"], "nearest_dopant_A": 3.2}]}, "layered hexagonal (held flat)": {"r²SCAN+rVV10": {"a_A": 3.438, "c_A": 4.328, "c_over_a": 1.259, "mean_u": 0.5, "least_and_most_buckling_of_a_column_A": [0.0, 0.0], "volume_per_cation_site_A3": 22.15, "by_element": {"Zn": {"coordination": 4.6, "bond_A": 2.031, "bader_charge_e": 1.3}, "Mg": {"coordination": 4.8, "bond_A": 2.026, "bader_charge_e": 1.74}, "Ge": {"coordination": 4.7, "bond_A": 1.847, "bader_charge_e": 2.46}, "O": {"coordination": 4.5, "bond_A": 2.023, "bader_charge_e": -1.45}}}, "r²SCAN": {"a_A": 3.446, "c_A": 4.342}, "PBEsol": {"a_A": 3.444, "c_A": 4.355}, "LDA": {"a_A": 3.404, "c_A": 4.295}, "gap_eV": {"r²SCAN+rVV10": 1.79, "r²SCAN": 1.83, "PBEsol": 1.26, "LDA": 1.37, "HSE06": 3.03}, "last_filled_and_first_empty_levels'_shifts_from_the_wurtzite_phase_eV": {"HSE06": [-0.03, 0.11]}}, "rock salt": {"search": "PET-MAD relaxed 91 starts, of which 91 kept this phase, and r²SCAN+rVV10 refined 12.", "r²SCAN+rVV10": {"a_A": 4.232, "volume_per_cation_site_A3": 18.95, "by_element": {"Zn": {"coordination": 5.9, "bond_A": 2.122, "bader_charge_e": 1.33}, "Mg": {"coordination": 5.9, "bond_A": 2.099, "bader_charge_e": 1.75}, "Ge": {"coordination": 5.9, "bond_A": 1.919, "bader_charge_e": 2.47}, "O": {"coordination": 5.8, "bond_A": 2.107, "bader_charge_e": -1.46}}}, "r²SCAN": {"a_A": 4.244}, "PBEsol": {"a_A": 4.246}, "LDA": {"a_A": 4.193}, "gap_eV": {"r²SCAN+rVV10": 2.28, "r²SCAN": 2.28, "PBEsol": 1.56, "LDA": 1.79, "HSE06": 3.47}, "last_filled_and_first_empty_levels'_shifts_from_the_wurtzite_phase_eV": {"HSE06": [0.04, 0.62]}, "lowest_sites_found": [{"what": "cation vacancy", "bonded_sites": ["O", "O", "O", "O", "O", "O"], "nearest_dopant_A": 4.2}]}, "zinc blende": {"search": "PET-MAD relaxed 91 starts, of which 91 kept this phase, and r²SCAN+rVV10 refined 8.", "r²SCAN+rVV10": {"a_A": 4.544, "volume_per_cation_site_A3": 23.45, "by_element": {"Zn": {"coordination": 3.9, "bond_A": 1.968, "bader_charge_e": 1.27}, "Mg": {"coordination": 4.0, "bond_A": 1.956, "bader_charge_e": 1.73}, "Ge": {"coordination": 4.0, "bond_A": 1.772, "bader_charge_e": 2.42}, "O": {"coordination": 3.9, "bond_A": 1.957, "bader_charge_e": -1.42}}}, "r²SCAN": {"a_A": 4.557}, "PBEsol": {"a_A": 4.556}, "LDA": {"a_A": 4.5}, "gap_eV": {"r²SCAN+rVV10": 1.56, "r²SCAN": 1.59, "PBEsol": 1.03, "LDA": 1.14, "HSE06": 2.71}, "last_filled_and_first_empty_levels'_shifts_from_the_wurtzite_phase_eV": {"HSE06": [0.04, -0.14]}, "lowest_sites_found": [{"what": "cation vacancy", "bonded_sites": ["O", "O", "O", "O"], "nearest_dopant_A": 3.2}]}}, "r²SCAN+rVV10_structure_of_the_wurtzite_phase": {"cell_A": [[9.733, 0.0, 0.0], [0.0, 11.239, 0.0], [0.0, 0.0, 10.297]], "fractional_positions": {"Zn": "0.0002 0.0015 0.9978; 0.1697 0.2478 0.0007; 0.9994 0.1647 0.2521; 0.9967 0.9993 0.5005; 0.1668 0.2523 0.5019; 0.0002 0.1689 0.7496; 0.1707 0.4168 0.7530; 0.1650 0.9241 0.2556; 0.9978 0.4957 0.5018; 0.0020 0.6654 0.7505; 0.1654 0.9162 0.7518; 0.3337 0.1670 0.2537; 0.5022 0.4163 0.2552; 0.5007 0.2485 0.5027; 0.3374 0.5018 0.0028; 0.4983 0.7527 0.9993; 0.5017 0.9175 0.2542; 0.5051 0.7488 0.4996; 0.4998 0.9159 0.7503; 0.8318 0.2473 0.9993; 0.6670 0.1638 0.2524; 0.6702 0.9939 0.5002; 0.8319 0.2478 0.5007; 0.6658 0.1677 0.7508; 0.8319 0.4172 0.7514; 0.6627 0.4981 0.0000; 0.8339 0.9178 0.2549; 0.6686 0.5045 0.4998; 0.6634 0.6660 0.7472; 0.8336 0.9202 0.7473", "Mg": "0.1704 0.4157 0.2516; 0.0005 0.4981 0.9948; 0.1660 0.7506 0.9978; 0.1612 0.7513 0.5010; 0.3326 0.0006 0.0003; 0.4990 0.2515 0.0014; 0.3326 0.9992 0.5026; 0.3327 0.1655 0.7512; 0.5000 0.4169 0.7483; 0.3377 0.6677 0.2559; 0.3338 0.5020 0.5012; 0.3325 0.6668 0.7509; 0.6668 0.0012 0.9988; 0.8280 0.4143 0.2508; 0.8347 0.7499 0.9601; 0.6662 0.6677 0.2471", "Ge": "0.9986 0.6657 0.2492", "O": "0.0009 0.9989 0.1901; 0.1656 0.2511 0.1935; 0.0018 0.1687 0.4431; 0.1677 0.4180 0.4407; 0.0017 0.0022 0.6932; 0.1682 0.2512 0.6941; 0.0014 0.1688 0.9419; 0.1685 0.4165 0.9472; 0.9993 0.5125 0.1936; 0.1523 0.7404 0.1951; 0.0148 0.6562 0.4172; 0.1669 0.9160 0.4433; 0.0016 0.4990 0.6925; 0.1657 0.7492 0.6913; 0.0072 0.6620 0.9483; 0.1678 0.9157 0.9449; 0.3320 0.9988 0.1921; 0.5000 0.2495 0.1925; 0.3321 0.1652 0.4450; 0.4980 0.4144 0.4463; 0.3317 0.9999 0.6935; 0.4978 0.2500 0.6954; 0.3352 0.1657 0.9422; 0.4978 0.4153 0.9395; 0.3333 0.5023 0.1962; 0.4979 0.7524 0.1915; 0.3273 0.6687 0.4446; 0.4975 0.9178 0.4444; 0.3342 0.5014 0.6923; 0.4974 0.7498 0.6935; 0.3307 0.6680 0.9432; 0.4992 0.9194 0.9428; 0.6672 0.9977 0.1895; 0.8344 0.2500 0.1923; 0.6654 0.1655 0.4430; 0.8338 0.4149 0.4399; 0.6654 0.0014 0.6936; 0.8329 0.2510 0.6928; 0.6640 0.1677 0.9436; 0.8338 0.4160 0.9451; 0.6672 0.4993 0.1917; 0.8512 0.7391 0.1882; 0.6511 0.6586 0.4308; 0.8354 0.9250 0.4381; 0.6667 0.4990 0.6931; 0.8333 0.7500 0.7505; 0.6605 0.6641 0.9496; 0.8333 0.9228 0.9466"}}, "run_times": ["one phase's search with PET-MAD, and its r²SCAN+rVV10 relaxations in our DFT code, 6 runs (95 atoms): 490 to 1,352 s each on 8 vCPUs (Intel Xeon).", "one route's r²SCAN+rVV10 relaxations and elastic bands in our DFT code, with starts and steps from PET-MAD (95 atoms): 918 s on 8 vCPUs (Intel Xeon).", "r²SCAN+rVV10 single points in our DFT code, with a search for lower electronic states and Bader charges (95 atoms): 653 s on 8 vCPUs (Intel Xeon).", "the phases, bands and saddle relaxed again in r²SCAN, in our DFT code, with steps from PET-MAD (95 atoms): 582 s on 8 vCPUs (Intel Xeon).", "r²SCAN single points in our DFT code, with a search for lower electronic states (95 atoms): 216 s on 8 vCPUs (Intel Xeon).", "the phases, bands and saddle relaxed again in PBEsol, in our DFT code, with steps from PET-MAD (95 atoms): 649 s on 8 vCPUs (Intel Xeon).", "PBEsol single points in our DFT code, with a search for lower electronic states (95 atoms): 143 s on 8 vCPUs (Intel Xeon).", "the phases, bands and saddle relaxed again in LDA, in our DFT code, with steps from PET-MAD (95 atoms): 593 s on 8 vCPUs (Intel Xeon).", "LDA single points in our DFT code, with a search for lower electronic states (95 atoms): 149 s on 8 vCPUs (Intel Xeon).", "HSE06 single points in our DFT code, with a search for lower electronic states (95 atoms): 40 s on one H100."]}